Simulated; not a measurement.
{"material": "Cu(111) on Na₂O(110) (antifluorite structure)", "family": "metal films on oxides and halides", "design": {"metal": "Cu(111)", "substrate": "Na2O(110)"}, "interface": "Cu(111) on Na₂O(110) (antifluorite structure)", "metal_structure": "fcc", "model": "A clean film on a clean face, at 0 K. It is strained to a common cell with at least six of its atoms to a layer, and never to a smaller one or a multiple of that, even where the two lattices match, so it usually meets the face at many different sites. The work of adhesion is the work to part them, or twice the metal's surface energy if that is less. The contact angle follows from it by the Young–Dupré equation.", "method": "r²SCAN+rVV10 with PAW at 450 eV, in the DFT code. The learned potential PET-MAD searched for the face's reconstruction and the film's placing, and DFT relaxed the lowest that it found, with the ceramic's lower half held and the film's outer layers rigid. There is no dipole correction. Each material's crystal and surface energy, and an insulator's band edges, were calculated once beforehand, and aren't among this design's timed runs.", "check_against_measurements": {"summary": "The work of adhesion was compared with published wetting, mostly read at second hand (Harding 1970, Ogino 1973, Li 1992, Gladkikh 2015, and others). Nearly all is of liquid drops, whose works were divided by 0.78, the median ratio of the liquids' measured tensions to the calculated surface energies. On 46 pairs, changes were 0.73 J/m² off, against 0.84 for predicting none, but changes of substrate alone were no better than predicting none, and Fe, Co and Ni on silica came out about 1 J/m² too low. So the least change is supported only for a change of metal. A single contact angle, fitted to all pairs, does better, at 0.60. Pairs that reacted in the laboratory were left out, though some are allowed here, such as Ti on MgO. The angle was not scored, and the height and the barrier are unchecked. Three pairs that were found later, on Y₂O₃ and BaTiO₃, were missed by 0.4 to 0.6 J/m², and leave those figures nearly as they are. Only 16 of the listed crystals were compared, so the rest are unchecked, as are films of Sb, Bi and compounds.", "properties": {"work of adhesion": {"bar": "missed, with an error in a change of 0.73 J/m² where at most 0.45 was allowed, and 73% of signs right where 80% were needed", "least_change_taken_as_resolved": "0.8 J/m²"}}, "failed": {"a work of adhesion's change between two substrates": "an error in a change of 0.68 J/m², against a bar of 0.45 and 0.60 for predicting no change"}}, "work_of_adhesion_J_per_m2": 1.05, "work_to_part_J_per_m2": 1.05, "work_to_part_before_sides_relax_J_per_m2": 1.54, "work_to_part_by_PET_MAD_J_per_m2": 0.91, "given_back_as_sides_relax_J_per_m2": {"film": 0.4, "ceramic": 0.09}, "contact_angle_degrees": 116, "metal_surface_energy_J_per_m2": 1.85, "ceramic_surface_energy_mean_of_both_faces_J_per_m2": 0.77, "first_layer_above_highest_ceramic_atom_angstrom": 2.38, "first_layer_to_nearest_ceramic_atom": {"Cu–Na": {"least_angstrom": 2.62, "mean_angstrom": 2.83, "film_atoms": 15, "film_atoms_near_the_least": 12, "near_means_within_angstrom": 0.35}, "Cu–O": {"least_angstrom": 2.02, "mean_angstrom": 3.1, "film_atoms": 15, "film_atoms_near_the_least": 4, "near_means_within_angstrom": 0.35}}, "in_the_top_angstrom_of_a_cell_of_the_bare_face": "2 Na and 1 O", "area_angstrom2": 84.9, "film_principal_strains": [0.0256, 0.0048], "angle_as_laid_between_film_shortest_in_plane_bond_and_face_shortest_repeat_degrees": 25.2, "k_mesh": [4, 2, 1], "electron_barrier_with_HSE06_edges_eV": 1.02, "ceramic_HSE06_gap_on_its_mesh_eV": 3.55, "barrier_range_over_the_middle_atoms_eV": 0.21, "barrier_definition": "The bulk's HSE06 conduction edge, lined up on the electrostatic potential at the slab's middle atoms, less the slab's r²SCAN+rVV10 Fermi level. The range is the span of those atoms' line-ups. That span is between single sites of a thin, relaxed slab, and isn't the mean's error. In 173 test designs the innermost atoms alone moved the mean by at most about 0.25 eV.", "bulk_HSE06_and_r2SCAN_edges_seconds_on_16_CPUs": 11, "crystals": ["Na₂O is indexed in Fm-3m, with a = 5.478 Å, as DFT relaxed it. It started from the Crystallography Open Database's entry 1010876, which PET-MAD relaxed first."], "structure_relaxed_by_PET_MAD": {"cell_angstrom": [[3.873, 5.478, 0.0], [-11.62, 5.478, 0.0], [0.0, 0.0, 27.392]], "elements": ["Na", "Na", "Na", "Na", "Na", "Na", "Na", "Na", "O", "O", "O", "O", "Na", "Na", "Na", "Na", "O", "O", "O", "O", "Na", "Na", "Na", "Na", "Na", "Na", "Na", "Na", "Na", "Na", "Na", "Na", "O", "O", "O", "O", "Na", "Na", "Na", "Na", "Na", "Na", "Na", "Na", "O", "O", "O", "O", "Na", "Na", "Na", "Na", "Na", "Na", "Na", "Na", "O", "O", "O", "O", "Cu", "Cu", "Cu", "Cu", "Cu", "Cu", "Cu", "Cu", "Cu", "Cu", "Cu", "Cu", "Cu", "Cu", "Cu", "Cu", "Cu", "Cu", "Cu", "Cu", "Cu", "Cu", "Cu", "Cu", "Cu", "Cu", "Cu", "Cu", "Cu", "Cu", "Cu", "Cu", "Cu", "Cu", "Cu", "Cu", "Cu", "Cu", "Cu", "Cu", "Cu", "Cu", "Cu", "Cu", "Cu", "Cu", "Cu", "Cu", "Cu", "Cu", "Cu", "Cu", "Cu", "Cu", "Cu", "Cu", "Cu", "Cu", "Cu", "Cu"], "positions_angstrom": [[-5.808, 9.682, 5.503], [-5.808, 4.205, 5.503], [1.939, 4.205, 5.503], [-1.935, 4.205, 5.503], [-5.811, 6.732, 5.5], [-1.938, 6.732, 5.5], [-9.685, 6.732, 5.5], [-1.938, 1.254, 5.5], [-7.747, 5.47, 5.656], [-3.873, 5.47, 5.656], [-7.747, 10.947, 5.656], [0.0, 5.47, 5.656], [-7.747, 6.842, 7.475], [-3.874, 6.842, 7.475], [-0.0, 1.364, 7.475], [-0.0, 6.842, 7.475], [-5.812, 8.212, 7.404], [-1.938, 8.212, 7.404], [-9.685, 8.212, 7.404], [-1.938, 2.734, 7.404], [-7.744, 9.575, 7.477], [-7.744, 4.097, 7.477], [0.003, 4.097, 7.477], [-3.871, 4.097, 7.477], [-5.81, 9.586, 9.41], [-5.81, 4.108, 9.41], [1.937, 4.108, 9.41], [-1.937, 4.108, 9.41], [-5.81, 6.847, 9.41], [-1.937, 6.847, 9.41], [-9.684, 6.847, 9.41], [-1.937, 1.37, 9.41], [-7.747, 5.478, 9.41], [-3.873, 5.478, 9.41], [0.0, 0.0, 9.41], [0.0, 5.478, 9.41], [-7.768, 6.83, 11.343], [-3.86, 6.864, 11.344], [-0.001, 1.354, 11.308], [0.022, 6.89, 11.328], [-7.773, 9.533, 11.324], [-7.759, 4.079, 11.339], [-0.001, 4.114, 11.306], [-3.852, 4.116, 11.343], [-5.826, 8.195, 11.382], [-1.921, 8.228, 11.383], [1.907, 2.704, 11.365], [-1.907, 2.765, 11.366], [-5.87, 9.576, 13.28], [-5.799, 4.14, 13.282], [1.86, 4.082, 13.224], [-1.874, 4.16, 13.303], [-5.823, 6.796, 13.287], [-1.876, 6.837, 13.292], [-9.746, 6.774, 13.301], [-1.864, 1.373, 13.223], [-7.794, 5.435, 13.265], [-3.825, 5.498, 13.265], [-7.84, 10.85, 13.289], [0.094, 5.564, 13.296], [-13.446, 15.084, 15.918], [-13.685, 17.71, 15.923], [-11.131, 13.916, 15.751], [-11.469, 16.527, 15.269], [-15.49, 13.662, 15.743], [-8.737, 12.996, 15.804], [-9.154, 15.447, 15.921], [-13.263, 12.556, 15.922], [-6.348, 11.917, 15.909], [-6.651, 14.414, 15.844], [-11.112, 11.35, 15.285], [-4.04, 10.8, 15.268], [-4.317, 13.399, 15.76], [-8.25, 10.527, 15.27], [-6.11, 9.292, 15.907], [-13.99, 13.758, 17.874], [-14.246, 16.32, 17.825], [-11.638, 12.586, 17.766], [-11.879, 15.224, 17.761], [-12.122, 17.733, 17.762], [-9.367, 11.472, 17.585], [-9.625, 14.058, 17.843], [-9.885, 16.661, 17.849], [-7.057, 10.492, 17.789], [-7.291, 13.027, 17.85], [-7.543, 15.592, 17.79], [-4.636, 9.405, 17.792], [-4.87, 11.9, 17.771], [-5.188, 14.489, 17.789], [-2.869, 13.418, 17.864], [-14.568, 12.389, 19.836], [-14.827, 14.945, 19.836], [-12.244, 11.293, 19.836], [-12.503, 13.85, 19.836], [-12.761, 16.406, 19.836], [-9.92, 10.198, 19.836], [-10.178, 12.754, 19.836], [-10.437, 15.31, 19.836], [-7.596, 9.102, 19.836], [-7.854, 11.658, 19.836], [-8.113, 14.215, 19.836], [-5.272, 8.007, 19.836], [-5.53, 10.563, 19.836], [-5.789, 13.119, 19.836], [-3.465, 12.024, 19.836], [-13.363, 15.067, 21.892], [-13.622, 17.623, 21.892], [-11.039, 13.971, 21.892], [-11.298, 16.528, 21.892], [-15.429, 13.606, 21.892], [-8.715, 12.876, 21.892], [-8.974, 15.432, 21.892], [-13.105, 12.51, 21.892], [-6.391, 11.78, 21.892], [-6.649, 14.336, 21.892], [-10.781, 11.415, 21.892], [-4.067, 10.684, 21.892], [-4.325, 13.241, 21.892], [-8.457, 10.319, 21.892], [-6.133, 9.224, 21.892]]}, "structure_relaxed_by_DFT": {"cell_angstrom": [[3.873, 5.478, 0.0], [-11.62, 5.478, 0.0], [0.0, 0.0, 27.392]], "elements": ["Na", "Na", "Na", "Na", "Na", "Na", "Na", "Na", "O", "O", "O", "O", "Na", "Na", "Na", "Na", "O", "O", "O", "O", "Na", "Na", "Na", "Na", "Na", "Na", "Na", "Na", "Na", "Na", "Na", "Na", "O", "O", "O", "O", "Na", "Na", "Na", "Na", "Na", "Na", "Na", "Na", "O", "O", "O", "O", "Na", "Na", "Na", "Na", "Na", "Na", "Na", "Na", "O", "O", "O", "O", "Cu", "Cu", "Cu", "Cu", "Cu", "Cu", "Cu", "Cu", "Cu", "Cu", "Cu", "Cu", "Cu", "Cu", "Cu", "Cu", "Cu", "Cu", "Cu", "Cu", "Cu", "Cu", "Cu", "Cu", "Cu", "Cu", "Cu", "Cu", "Cu", "Cu", "Cu", "Cu", "Cu", "Cu", "Cu", "Cu", "Cu", "Cu", "Cu", "Cu", "Cu", "Cu", "Cu", "Cu", "Cu", "Cu", "Cu", "Cu", "Cu", "Cu", "Cu", "Cu", "Cu", "Cu", "Cu", "Cu", "Cu", "Cu", "Cu", "Cu"], "positions_angstrom": [[-5.808, 9.682, 5.503], [-5.808, 4.205, 5.503], [1.939, 4.205, 5.503], [-1.935, 4.205, 5.503], [-5.811, 6.732, 5.5], [-1.938, 6.732, 5.5], [-9.685, 6.732, 5.5], [-1.938, 1.254, 5.5], [-7.747, 5.47, 5.656], [-3.873, 5.47, 5.656], [-7.747, 10.947, 5.656], [0.0, 5.47, 5.656], [-7.747, 6.842, 7.475], [-3.874, 6.842, 7.475], [-0.0, 1.364, 7.475], [-0.0, 6.842, 7.475], [-5.812, 8.212, 7.404], [-1.938, 8.212, 7.404], [-9.685, 8.212, 7.404], [-1.938, 2.734, 7.404], [-7.744, 9.575, 7.477], [-7.744, 4.097, 7.477], [0.003, 4.097, 7.477], [-3.871, 4.097, 7.477], [-5.81, 9.586, 9.41], [-5.81, 4.108, 9.41], [1.937, 4.108, 9.41], [-1.937, 4.108, 9.41], [-5.81, 6.847, 9.41], [-1.937, 6.847, 9.41], [-9.684, 6.847, 9.41], [-1.937, 1.37, 9.41], [-7.747, 5.478, 9.41], [-3.873, 5.478, 9.41], [0.0, 0.0, 9.41], [0.0, 5.478, 9.41], [-7.767, 6.834, 11.357], [-3.86, 6.869, 11.354], [-0.0, 1.353, 11.325], [0.032, 6.895, 11.344], [-7.775, 9.537, 11.34], [-7.757, 4.084, 11.351], [0.003, 4.124, 11.324], [-3.849, 4.119, 11.358], [-5.825, 8.2, 11.362], [-1.918, 8.232, 11.363], [1.906, 2.707, 11.354], [-1.902, 2.771, 11.354], [-5.871, 9.589, 13.279], [-5.799, 4.15, 13.29], [1.857, 4.091, 13.237], [-1.865, 4.179, 13.31], [-5.818, 6.809, 13.294], [-1.872, 6.848, 13.289], [-9.742, 6.782, 13.311], [-1.851, 1.389, 13.244], [-7.795, 5.443, 13.238], [-3.819, 5.509, 13.24], [-7.843, 10.856, 13.261], [0.106, 5.579, 13.268], [-13.425, 15.104, 15.908], [-13.666, 17.725, 15.91], [-11.106, 13.947, 15.758], [-11.454, 16.549, 15.252], [-15.469, 13.681, 15.751], [-8.719, 13.008, 15.802], [-9.132, 15.46, 15.903], [-13.24, 12.578, 15.904], [-6.347, 11.928, 15.892], [-6.638, 14.422, 15.832], [-11.102, 11.378, 15.283], [-4.032, 10.807, 15.251], [-4.305, 13.398, 15.76], [-8.242, 10.517, 15.27], [-6.099, 9.302, 15.892], [-13.997, 13.765, 17.854], [-14.253, 16.33, 17.803], [-11.639, 12.6, 17.754], [-11.884, 15.228, 17.76], [-12.127, 17.741, 17.756], [-9.363, 11.495, 17.595], [-9.621, 14.077, 17.83], [-9.886, 16.671, 17.821], [-7.052, 10.501, 17.769], [-7.288, 13.038, 17.834], [-7.539, 15.6, 17.773], [-4.644, 9.412, 17.784], [-4.88, 11.912, 17.761], [-5.184, 14.506, 17.776], [-2.877, 13.424, 17.845], [-14.578, 12.378, 19.814], [-14.836, 14.934, 19.814], [-12.254, 11.282, 19.814], [-12.512, 13.839, 19.814], [-12.77, 16.395, 19.814], [-9.93, 10.187, 19.814], [-10.188, 12.743, 19.814], [-10.446, 15.3, 19.814], [-7.606, 9.091, 19.814], [-7.864, 11.648, 19.814], [-8.122, 14.204, 19.814], [-5.282, 7.996, 19.814], [-5.54, 10.552, 19.814], [-5.798, 13.108, 19.814], [-3.474, 12.013, 19.814], [-13.373, 15.056, 21.87], [-13.631, 17.612, 21.87], [-11.049, 13.96, 21.87], [-11.307, 16.517, 21.87], [-15.438, 13.595, 21.87], [-8.724, 12.865, 21.87], [-8.983, 15.421, 21.87], [-13.114, 12.5, 21.87], [-6.4, 11.769, 21.87], [-6.659, 14.326, 21.87], [-10.79, 11.404, 21.87], [-4.076, 10.674, 21.87], [-4.335, 13.23, 21.87], [-8.466, 10.308, 21.87], [-6.142, 9.213, 21.87]]}, "run_times": ["search of a film's placings with PET-MAD (120 atoms): 111 s on 16 vCPUs (AMD EPYC).", "r²SCAN+rVV10 relaxation of a slab, 5 runs (60 to 120 atoms): 30 to 723 s each on 16 vCPUs (AMD EPYC, Intel Xeon).", "r²SCAN+rVV10 levels of a slab (120 atoms): 97 s on 16 vCPUs (AMD EPYC)."]}